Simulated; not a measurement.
{"molecule": "Ru(NH3)", "what": "How ammineruthenium ionises, takes up an electron and breaks into ions, in the gas", "formula": "H3NRu", "ligands": {"NH3": "ammine"}, "about": "Each species is calculated as one molecule in vacuum, in its lowest form found. Molecules are chosen to fill series, and some have never been made.", "series": ["The ions of M(NH3), in the gas", "The ions of RuL (L neutral), in the gas", "The ions of Ru(CO)ₙ(NH3), in the gas", "Ions by the loss of NH3 from M(NH3), in the gas", "Ions by the loss of L from RuL (L neutral), in the gas", "Ions by the loss of NH3 from Ru(CO)ₙ(NH3), in the gas"], "method": {"program": "PySCF 2.15.1, with density fitting. Our own code converges most of its orbitals, by direct minimisation, moves the atoms, and does some of its sums in a faster order.", "structures": "Relaxed in ωB97X-D3(BJ) and def2-TZVP (def2-SVP on C and H past 12 atoms), with core potentials beyond Kr, and with diffuse s and p functions for an anion. Differences of its forces gave the harmonic vibrations. Hirshfeld's charges and spins rest on spherical, spin-restricted Hartree–Fock atoms in their ground configurations, with fractional fillings.", "search": "A neutral's shapes, conformers and spins were searched with the learned potential OrbMol-v2, and then with DFT. Each ion was relaxed in its likely spins, first in def2-SVP, from the neutral's structure, from forms that the potential proposed and, with up to 8 atoms, from stretched and bent ones. It's the lowest form that any start reached, even if its bonds changed. Other isomers weren't searched for, and may lie lower.", "energies": "Differences of single points on those structures, with all electrons and scalar relativity (X2C), in x2c-TZVPPall with diffuse s, p and d functions (on H, x2c-TZVPall with a diffuse s). Each electronic state is the lowest found in ωB97X-D3(BJ), and the other methods start from it. Open shells are unrestricted, and so is a singlet where that was found to lower it. The main method is ωB97M-V, whose VV10 term is added after convergence, and B2GP-PLYP is a double hybrid. Each species has the spin that is lowest in ωB97M-V, unless all three other functionals put another lower. PBE0, and r²SCAN more so, tend to spread a hole or an extra electron too widely, which makes such ions too stable. An anion counts only if it holds its electron, in ωB97M-V and at its own structure, since the energy of one that doesn't depends on the basis.", "CCSD(T)": "On BHandHLYP's determinant of the same state, in x2c-QZVPPall with diffuse s to f functions (on H, x2c-TZVPPall with diffuse s and p). The empty orbitals are cut to the natural ones with fillings over about 10⁻⁴, and MP2 adds the rest. The valence is correlated, with the outer core of groups 1 to 12 and the filled d shell of groups 13 and 14. It isn't extrapolated to a complete basis.", "shared_terms": "Every method's value includes the same spin–orbit shift, from two-component X2C with Boettger's screening, in a split-valence basis, with 30% exact and 70% non-collinear Slater exchange, whose spin part is scaled where a transition metal's spin would otherwise change. In tests that scaling itself lowered a state by up to 0.14 eV (2% of an ionisation energy), and which states had it isn't recorded. The shift can also miss much of a degenerate level's lowering, which matters most in small radicals of heavy metals. Adiabatic values and thresholds are for 0 K, with the same unscaled zero-point energies. Vertical ones have none. An affinity is positive where the anion lies below the neutral.", "neutrals_whose_search_was_refined_in_PBE0-D3(BJ)_in_dft": ["NH3"]}, "checks_against_measurements": ["On 24 measured vertical ionisation energies of transition metals' compounds (d⁰ and d¹⁰ halides and oxides, metallocenes and two carbonyls), ωB97M-V is off by a mean of 0.22 eV (2.3%), which passes the limit of 5% that was set beforehand, as do its trends. It had no case like this one, so this counts as unchecked.", "On 23 measured adiabatic ionisation energies of transition metals' compounds (small oxides, carbonyls, Cp compounds and three monofluorides), ωB97M-V is off by a mean of 0.22 eV (2.9%), which passes the limit of 5% that was set beforehand, as do its trends. It had no case like this one, so this counts as unchecked.", "On 36 measured adiabatic electron affinities of transition metals' compounds (mostly oxides and carbonyls, with only two halides), ωB97M-V is off by a mean of 0.20 eV (9.8%), which passes the limit of 12% that was set beforehand, as do its trends. It had no case like this one, so this counts as unchecked.", "On 14 measured vertical detachment energies (two thirds of them of metal halides' closed-shell anions), ωB97M-V is off by a mean of 0.13 eV (2.7%), but that is too few to judge. It gave no value for 1 more. Its mean signed error is -2.0%, and its largest is 0.22 eV. Its differences between related molecules are 17% off, and 5 of the 5 that are clearly not zero have the right sign. The other methods' mean errors are PBE0-D3(BJ) 11.1% on 14, r²SCAN-D4 15.0% on 14, B2GP-PLYP-D3(BJ) 5.4% on 14, CCSD(T) 1.2% on 14.", "On 16 measured thresholds of dissociative ionisation (of halomethanes, three hydrides and three carbonyls), ωB97M-V is off by a mean of 0.25 eV (2.1%), which passes the limit of 3% that was set beforehand, as do its trends. It had no case like this one, so this counts as unchecked.", "Vertical affinities and the other thresholds have no check of their own."], "check_of_the_search": "120 of these molecules, of up to 25 atoms, were drawn at random and calculated again from other starts, with twice the search. Of 63 main-group ones, 59 kept their ionisation energies and adiabatic affinity within 0.05 eV (about 0.5% of an ionisation energy), and in 1 a value changed by over 0.2 eV or only one search found the ion. Of 57 with a transition metal, 54 kept their ionisation energies and adiabatic affinity within 0.05 eV (about 0.5% of an ionisation energy), and in none a value changed by over 0.2 eV or only one search found the ion.", "check_in_a_second_code": "Psi4 1.11 repeated ωB97M-V's single points for 56 small molecules drawn at random, from its own first guess and with no search for the electronic state. Of 99 adiabatic ionisation energies and affinities, 88 agree within 0.02 eV (about 0.2% of an ionisation energy, or 1% of an affinity), and 9 differ by over 0.1 eV. In 8 of those Psi4's total energies are the higher, as they would be if it stopped in a higher state. The median difference is 0.3 meV. ", "doubts": ["One determinant may give only part of the spin–orbit lowering of the free Ru, so thresholds that produce it may be too high.", "One determinant may give only part of the spin–orbit lowering of the free Ru⁺, so thresholds that produce it may be too high.", "One determinant may give only part of the spin–orbit lowering of the free Ru⁻, so thresholds that produce it may be too high.", "Some of these results are doubtful; see the notes after them."], "ionisation": {"vertical_ionisation_energy": {"eV": {"ωB97M-V": 5.5, "PBE0-D3(BJ)": 5.81, "r²SCAN-D4": 5.97, "B2GP-PLYP-D3(BJ)": 5.71, "CCSD(T)": 5.8}, "agreement": "They agree on its sign, and span 0.47 eV (9% of ωB97M-V's).", "of_which_eV": {"spin–orbit": 0.01}}, "adiabatic_ionisation_energy": {"eV": {"ωB97M-V": 5.41, "PBE0-D3(BJ)": 5.67, "r²SCAN-D4": 5.8, "B2GP-PLYP-D3(BJ)": 5.59, "CCSD(T)": 5.67}, "agreement": "They agree on its sign, and span 0.39 eV (7% of ωB97M-V's).", "of_which_eV": {"zero-point": 0.05, "spin–orbit": 0.01}}, "the_ion's_relaxation_from_the_neutral's_structure_in_ωB97M-V_eV": -0.14, "the_orbital_that_is_emptied_in_ωB97M-V": {"percent_on": {"Ru 5s": 85, "beyond the free atoms' filled and partly filled shells": 5}, "rms_radius_Å": 2.1, "without_that_electron_it_is_a": "quartet"}}, "attachment": {"vertical_electron_affinity": {"eV": {"ωB97M-V": 0.46, "PBE0-D3(BJ)": 0.43, "r²SCAN-D4": 0.5, "B2GP-PLYP-D3(BJ)": 0.37, "CCSD(T)": 0.58}, "agreement": "They agree on its sign, and span 0.21 eV (46% of ωB97M-V's).", "of_which_eV": {"spin–orbit": 0.0}}, "anion's_vertical_detachment_energy": {"the_ion_is": "loosely held pieces", "eV": {"ωB97M-V": 1.12, "PBE0-D3(BJ)": 0.95, "r²SCAN-D4": 1.0, "B2GP-PLYP-D3(BJ)": 1.04, "CCSD(T)": 1.2}, "agreement": "They agree on its sign, and span 0.25 eV (22% of ωB97M-V's).", "of_which_eV": {"spin–orbit": 0.01}}, "the_extra_electron's_orbital_in_the_relaxed_anion_in_ωB97M-V": {"percent_on": {"Ru 5s": 96}, "rms_radius_Å": 2.6, "without_that_electron_it_is_a": "quintet"}, "notes": ["Ru(NH3)⁻ has 1 stretched or broken Ru–N bond (3.44 Å). Without the long bond, its pieces are Ru (Hirshfeld charge -0.86) and NH3 (Hirshfeld charge -0.14).", "A spectrum is unlikely to show the adiabatic value, since that form is so unlike the neutral, and a barrier may lie between them.", "In the search's def2-SVP, the lowest form with the neutral's bonds is a quartet 0.4 eV higher, which may not be a minimum."]}, "breaking": {"a_threshold_is": "The least energy that an electron has to bring, for two parts at rest in their lowest forms. An ion can appear later than that, since no barrier or rate of breaking is calculated, and attachment happens only at the molecule's resonances, which aren't calculated either. A negative threshold means that the step gives out energy. To break a bond into neutrals or an ion pair, an electron usually has to excite the molecule first, which can take several eV more than the energy given. Only the breaks that are listed were calculated, and another, such as one within a ligand or the loss of H2 or HX, may need less.", "breaks": [{"parts": [{"species": "Ru", "name": "ruthenium atom", "spins": {"Ru": "quintet", "Ru⁺": "quartet", "Ru⁻": "quartet"}, "in_ωB97M-V_eV": {"adiabatic ionisation energy": 6.88, "adiabatic electron affinity": 0.95}}, {"species": "NH3", "name": "ammonia", "spins": {"NH3": "singlet", "NH3⁺": "doublet"}, "in_ωB97M-V_eV": {"adiabatic ionisation energy": 10.12}, "notes": ["No form of NH3⁻ was found that holds its electron and lies less than 1 eV above NH3, in ωB97X-D3(BJ) and without zero-point energy."]}], "thresholds": [{"bond dissociation energy at 0 K": "Ru(NH3) → Ru + NH3", "eV": {"ωB97M-V": 0.41, "PBE0-D3(BJ)": 0.41, "r²SCAN-D4": 0.45, "B2GP-PLYP-D3(BJ)": 0.39, "CCSD(T)": 0.4}, "agreement": "They agree on its sign, and span 0.06 eV (15% of ωB97M-V's).", "of_which_eV": {"zero-point": -0.07, "spin–orbit": 0.0}}, {"dissociative ionisation": "e⁻ + Ru(NH3) → Ru⁺ + NH3 + 2 e⁻", "eV": {"ωB97M-V": 7.29, "PBE0-D3(BJ)": 7.72, "r²SCAN-D4": 7.96, "B2GP-PLYP-D3(BJ)": 7.55, "CCSD(T)": 7.61}, "agreement": "They agree on its sign, and span 0.67 eV (9% of ωB97M-V's).", "of_which_eV": {"zero-point": -0.07, "spin–orbit": -0.14}}, {"dissociative ionisation": "e⁻ + Ru(NH3) → Ru + NH3⁺ + 2 e⁻", "eV": {"ωB97M-V": 10.53, "PBE0-D3(BJ)": 10.42, "r²SCAN-D4": 10.38, "B2GP-PLYP-D3(BJ)": 10.44, "CCSD(T)": 10.53}, "agreement": "They agree on its sign, and span 0.15 eV (1% of ωB97M-V's).", "of_which_eV": {"zero-point": -0.11, "spin–orbit": 0.0}}, {"dissociative attachment": "e⁻ + Ru(NH3) → Ru⁻ + NH3", "eV": {"ωB97M-V": -0.54, "PBE0-D3(BJ)": -0.37, "r²SCAN-D4": -0.39, "B2GP-PLYP-D3(BJ)": -0.47, "CCSD(T)": -0.63}, "of_which_eV": {"zero-point": -0.07, "spin–orbit": 0.0}}, {"ion pair": "e⁻ + Ru(NH3) → Ru⁻ + NH3⁺ + e⁻", "eV": {"ωB97M-V": 9.58, "PBE0-D3(BJ)": 9.65, "r²SCAN-D4": 9.54, "B2GP-PLYP-D3(BJ)": 9.58, "CCSD(T)": 9.51}, "agreement": "They agree on its sign, and span 0.14 eV (1% of ωB97M-V's).", "of_which_eV": {"zero-point": -0.11, "spin–orbit": 0.0}}]}], "notes": ["In ωB97M-V the lowest dissociative ionisation here is e⁻ + Ru(NH3) → Ru⁺ + NH3 + 2 e⁻, at 7.29 eV. It's the lowest in the other methods too."]}, "structures": [{"species": "Ru(NH3)", "spin": "quintet", "⟨S²⟩_in_ωB97M-V": 6.01, "spins_relaxed": ["singlet", "triplet", "quintet"], "electronic_energies_of_other_low_spins_over_this_one_eV": {"triplet": {"PBE0-D3(BJ)": 0.08, "r²SCAN-D4": 0.06, "B2GP-PLYP-D3(BJ)": 0.05, "note": "This is a mixture of spins (⟨S²⟩ is 2.18 in ωB97M-V), so the pure triplet's gap may differ much."}, "singlet": {"ωB97M-V": 0.26, "PBE0-D3(BJ)": 0.55, "r²SCAN-D4": 0.54, "B2GP-PLYP-D3(BJ)": 0.43, "note": "This is a mixture of spins (⟨S²⟩ is 1.00 in ωB97M-V), so the pure singlet's gap may differ much."}}, "starts_relaxed": {"by the learned potential": 102, "by DFT": 17}, "in_ωB97X-D3(BJ)": {"parts": [{"part": "Ru", "count": 1, "Hirshfeld_charge_e": -0.16, "Hirshfeld_spin": 3.88}, {"part": "NH3", "count": 1, "distances_Å": {"Ru–N": 2.398}, "Hirshfeld_charge_e": 0.16, "Hirshfeld_spin": 0.11}], "zero_point_energy_eV": 1.006, "harmonic_wavenumbers_cm⁻¹": "245 402 403 1141 1665 1665 3491 3611 3612", "atoms_Å": "Ru 0.000 0.000 0.000; N 1.046 1.428 -1.618; H 0.379 2.079 -2.018; H 1.445 0.889 -2.380; H 1.794 1.971 -1.200"}}, {"species": "Ru(NH3)⁺", "spin": "quartet", "⟨S²⟩_in_ωB97M-V": 3.75, "spins_relaxed": ["doublet", "quartet", "sextet"], "starts_relaxed": {"by the learned potential": 30, "by DFT": 8}, "in_ωB97X-D3(BJ)": {"parts": [{"part": "Ru", "count": 1, "Hirshfeld_charge_e": 0.66, "Hirshfeld_spin": 2.95}, {"part": "NH3", "count": 1, "distances_Å": {"Ru–N": 2.17}, "Hirshfeld_charge_e": 0.34, "Hirshfeld_spin": 0.05}], "zero_point_energy_eV": 1.052, "harmonic_wavenumbers_cm⁻¹": "380 663 664 1330 1667 1667 3475 3565 3565", "atoms_Å": "Ru 0.000 0.000 0.000; N 0.928 1.288 -1.480; H 0.272 1.960 -1.875; H 1.311 0.764 -2.264; H 1.698 1.831 -1.092"}}, {"species": "Ru(NH3)⁻", "spin": "quartet", "⟨S²⟩_in_ωB97M-V": 3.76, "spins_relaxed": ["doublet", "quartet", "sextet"], "starts_relaxed": {"by the learned potential": 24, "by DFT": 7}, "in_ωB97X-D3(BJ)": {"parts": [{"part": "Ru", "count": 1, "Hirshfeld_charge_e": -0.86, "Hirshfeld_spin": 3.0}, {"part": "NH3", "count": 1, "distances_Å": {"Ru–N": 3.444}, "Hirshfeld_charge_e": -0.14, "Hirshfeld_spin": 0.0}], "zero_point_energy_eV": 0.948, "harmonic_wavenumbers_cm⁻¹": "54 61 75 1191 1674 1674 3465 3550 3554", "atoms_Å": "Ru 0.000 0.000 0.000; N -1.855 -2.879 0.359; H -2.327 -2.117 -0.125; H -1.578 -2.454 1.242; H -0.973 -2.956 -0.145"}}], "notes_on_the_results": {"doubts": ["The methods disagree on the spin of Ru(NH3): the triplet is lower in ωB97M-V, by up to 0.22 eV. The relaxed Ru(NH3) is taken as the quintet in every method.", "In the reference determinant of B2GP-PLYP-D3(BJ), Ru(NH3)⁻ at the neutral's structure is a mixture of spins (⟨S²⟩ is 4.26, against 3.75 for a pure quartet), which makes B2GP-PLYP-D3(BJ) less sure."]}, "run_times": ["search over shapes, conformers and spins, with the learned potential OrbMol-v2 (5 atoms): 29 s on 4 vCPUs (Intel Xeon).", "ωB97X-D3(BJ) relaxations of a neutral species, with its vibrations, and its single points in four functionals and with spin–orbit coupling, and its ions at that structure, its Hartree–Fock orbitals and its dipole in small fields, in PySCF, 3 runs (1 to 5 atoms): 23 to 535 s each on 4 vCPUs (AMD EPYC).", "CCSD(T) in a quadruple-zeta basis, in PySCF, 3 runs (5 atoms): 103 to 405 s each on 8 vCPUs (AMD EPYC, Intel Xeon).", "search over the ions' shapes, conformers and spins, with the learned potential OrbMol-v2, 2 runs (4 to 5 atoms): 15 to 25 s each on 4 vCPUs (AMD EPYC).", "ωB97X-D3(BJ) relaxations of a cation, with its vibrations, and its single points in four functionals and with spin–orbit coupling, in PySCF, 3 runs (1 to 5 atoms): 30 to 204 s each on 4 vCPUs (AMD EPYC, Intel Xeon).", "ωB97X-D3(BJ) relaxations of an anion, with its vibrations, and its single points in four functionals and with spin–orbit coupling, in PySCF, 2 runs (1 to 5 atoms): 84 to 258 s each on 4 vCPUs (AMD EPYC, Intel Xeon).", "CCSD(T) in a quadruple-zeta basis, in PySCF, 5 runs (1 to 4 atoms): 7 to 47 s each on 4 vCPUs (AMD EPYC).", "ωB97X-D3(BJ) relaxations of an anion, in PySCF (4 atoms): 21 s on 4 vCPUs (AMD EPYC)."]}